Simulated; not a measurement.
{"formula": "LaMgSi3", "space_group": "Cmcm", "property": "Bader charges", "method": {"name": "r²SCAN, with Bader's analysis of the density", "program": "our DFT code", "known_error": "In our tests on over 100 crystals, our DFT code's and VASP's mean charges of an element differed by 0.01 e in the median, and by about 0.3 e at most, in perchlorates, where our DFT code's match a calculation with all the electrons."}, "notes": ["Sites are numbered by element in the order of the structure's list, and are given only where an element's atoms differ by 0.05 e or more.", "A Bader charge is not an oxidation state: in a salt it's usually smaller, and in an alloy it also counts how the atoms share the space.", "Our own script averages the atoms' charges, and gives any maximum of the density on a bond between two like atoms of a non-metal or metalloid to those atoms.", "Electrons between the atoms, as in an electride, count as an atom's unless the density has a maximum there."], "values": {"mean_charges_e": {"La": 1.37, "Mg": 1.59, "Si": -0.98}, "charges_of_unlike_sites_e": {"Si1": -0.95, "Si2": -0.71, "Si3": -1.3}, "mean_basin_volumes_Å3": {"La": 22.1, "Mg": 6.9, "Si": 24.7}}, "structure": {"cell": {"a": 4.367, "b": 23.943, "c": 3.94}, "sites": [["La", "4c", 0, 0.0761, 0.25], ["Mg", "4c", 0, 0.7961, 0.25], ["Si", "4c", 0, 0.3728, 0.25], ["Si", "4c", 0, 0.4739, 0.25], ["Si", "4c", 0, 0.6844, 0.25]], "relaxed_in": "r²SCAN", "starting_structure": "a calculated one from the Alexandria database"}, "ground_state": {"method": "r²SCAN", "program": "our DFT code", "energy_above_hull_meV_per_atom": 101, "magnetic_order": "none"}, "run_times": {"this_property": ["Our DFT code, r²SCAN single point with Bader charges (10 atoms, 528 k-points): 27 s on 4 vCPUs (AMD EPYC)."]}}